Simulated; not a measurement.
{"material": "amorphous Ga₀.₈Y₀.₂O₁.₅ on 4H-SiC", "family": "amorphous insulators on GaN and silicon carbide", "design": {"channel": "4H-SiC", "host": "Ga", "guest": "Y", "share": 0.2, "nitrogen": 0}, "what": "one cell of amorphous Ga₀.₈Y₀.₂O₁.₅", "formula": "Ga37Y9O69", "method": "Quenched from the melt with the learned potential PET-MAD, which also gave the vibrations, and relaxed with its cell in r²SCAN (our DFT code). The gap with vibrations is from one snapshot, so its difference from the gap at rest is noisy. A gap is at Γ. It passes over one filled level for every 20 anions, and up to as many empty ones that are spread over fewer than ten atoms. The optical permittivity is from r²SCAN in VASP.", "check_against_measurements": {"summary": "Barriers for holes were compared with 18 photoemission values from three groups, mostly of simple oxides on GaN. A change of insulator within one group's values was 0.63 eV off, against 1.03 eV for predicting no change, but among the metal oxides alone it was hardly better than predicting no change. Barriers for electrons failed the same check (1.6 eV off, no better than no change), and oxynitrides, the interface's own dipole and the other properties are unchecked.", "properties": {"barrier for holes": {"bar": "missed, with an error in a change of 0.63 eV, where 0.5 was allowed and predicting no change gives 1.03", "least_change_taken_as_resolved": "0.65 eV"}}, "failed": {"barrier for electrons": "an error in a change of 1.63 eV, against a bar of 0.50 and 1.60 for predicting no change"}}, "known_limit": "Against 12 measured cases on GaN and SiC, ten of this method's conduction edges were within about 0.8 eV, as often high as low. MgO's was about 3 eV too low, and that of an oxide of Al and Ti 1.5 eV too high. So a change in the barrier for electrons between insulators was no better than predicting none.", "caveats": ["By our own rule, a cell is partly crystallised if its cations' strongest Bragg peak is over half a perfect crystal's. Glassy ones have 0.15 to 0.4 of it, and some lie between.", "The hybrid's gaps of these glasses can miss those of real films by about 2 eV either way. Silica's is 9.9 eV against a measured 8.9 (Afanas'ev and Stesmans, 2000), and MgO's barriers on GaN are 2.3 eV for holes and 0.1 for electrons, against a measured 1.2 and 2.8 (Supardan and colleagues, 2019)."], "quench_ps": 14.4, "partly_crystallised": false, "density_g_cm3": 5.031, "optical_permittivity_zz": 3.464, "gap_ev": {"r2scan": 2.935, "hse06": 4.052, "dielectric_dependent_pbe0": 5.168, "dielectric_dependent_pbe0_with_vibrations": 5.024}, "cations": {"Ga": {"anions_around": 4.486, "median_bond_angstrom": 1.888}, "Y": {"anions_around": 6.333, "median_bond_angstrom": 2.291}}, "largest_force_left_ev_angstrom": 0.036, "structure_from_learned_potential": {"lattice_angstrom": [[11.435, 0.0, 0.0], [0.0, 11.435, 0.0], [0.0, 0.0, 11.435]], "sites_fractional": [["O", 0.6822, 0.2181, 0.6541], ["Ga", 0.4566, 0.5907, 0.9544], ["Ga", 0.8146, 0.338, 0.2796], ["O", 0.6789, 0.8355, 0.3599], ["O", 0.8368, 0.6451, 0.7775], ["O", 0.1267, 0.3988, 0.0709], ["O", 0.7512, 0.6537, 0.2383], ["Ga", 0.387, 0.3659, 0.0353], ["O", 0.7925, 0.556, 0.5119], ["O", 0.3081, 0.6154, 0.7126], ["O", 0.9537, 0.9436, 0.8502], ["O", 0.4686, 0.7309, 0.4149], ["O", 0.6566, 0.7275, 0.5943], ["O", 0.5277, 0.2609, 0.4084], ["O", 0.3076, 0.2366, 0.983], ["Ga", 0.5205, 0.0481, 0.189], ["Y", 0.8272, 0.0443, 0.7435], ["O", 0.8786, 0.2215, 0.814], ["O", 0.9042, 0.7719, 0.5286], ["Y", 0.2685, 0.4311, 0.7393], ["Ga", 0.003, 0.9947, 0.9963], ["Ga", 0.1365, 0.5604, 0.0347], ["Ga", 0.8989, 0.4303, 0.5017], ["Y", 0.5586, 0.7952, 0.7524], ["Ga", 0.7803, 0.3214, 0.7356], ["O", 0.1784, 0.3964, 0.3047], ["Ga", 0.0142, 0.2796, 0.7344], ["Ga", 0.4069, 0.3795, 0.4926], ["Ga", 0.4212, 0.1192, 0.4189], ["O", 0.5068, 0.4855, 0.4081], ["O", 0.4312, 0.3512, 0.6511], ["O", 0.9231, 0.474, 0.2763], ["O", 0.6916, 0.4075, 0.8298], ["O", 0.5055, 0.1895, 0.8374], ["O", 0.1245, 0.6046, 0.881], ["Ga", 0.4965, 0.8777, 0.3606], ["O", 0.3269, 0.0379, 0.7974], ["O", 0.5706, 0.6279, 0.8406], ["O", 0.1767, 0.9146, 0.2582], ["Ga", 0.6773, 0.4155, 0.0536], ["O", 0.0352, 0.5363, 0.4905], ["Ga", 0.1179, 0.7819, 0.1791], ["O", 0.5307, 0.8989, 0.9359], ["O", 0.7763, 0.171, 0.2783], ["Ga", 0.5325, 0.3765, 0.2916], ["O", 0.5165, 0.6821, 0.0824], ["O", 0.0058, 0.7162, 0.2866], ["O", 0.3171, 0.9725, 0.037], ["Ga", 0.906, 0.6164, 0.2029], ["Ga", 0.3673, 0.991, 0.6428], ["Ga", 0.2539, 0.03, 0.1738], ["Ga", 0.1454, 0.259, 0.9804], ["O", 0.7211, 0.2644, 0.0358], ["O", 0.3645, 0.732, 0.9276], ["O", 0.6764, 0.0089, 0.1446], ["Ga", 0.8105, 0.8879, 0.4563], ["O", 0.1249, 0.3316, 0.8373], ["Ga", 0.7811, 0.135, 0.1148], ["Ga", 0.3844, 0.0933, 0.937], ["O", 0.5275, 0.4392, 0.0117], ["O", 0.3616, 0.9584, 0.4301], ["Y", 0.9812, 0.7403, 0.8946], ["Y", 0.3277, 0.6894, 0.537], ["O", 0.9763, 0.6153, 0.0596], ["O", 0.3991, 0.3521, 0.1986], ["Ga", 0.2425, 0.7054, 0.827], ["Ga", 0.8051, 0.673, 0.6212], ["O", 0.3735, 0.1163, 0.2494], ["O", 0.2146, 0.0087, 0.5945], ["O", 0.1661, 0.7772, 0.4738], ["O", 0.308, 0.2474, 0.4324], ["O", 0.7845, 0.0125, 0.5496], ["Ga", 0.0281, 0.6946, 0.4465], ["O", 0.5598, 0.038, 0.357], ["Ga", 0.688, 0.9194, 0.9547], ["O", 0.9127, 0.0462, 0.112], ["Ga", 0.2748, 0.2644, 0.2693], ["O", 0.5059, 0.1326, 0.05], ["O", 0.3283, 0.4842, 0.9373], ["Y", 0.6385, 0.6367, 0.415], ["O", 0.1342, 0.8132, 0.7874], ["O", 0.8796, 0.9372, 0.3171], ["O", 0.4686, 0.8911, 0.1965], ["Y", 0.1369, 0.001, 0.7718], ["O", 0.2109, 0.6614, 0.1334], ["Ga", 0.6202, 0.1783, 0.9432], ["O", 0.742, 0.5571, 0.0116], ["O", 0.4057, 0.8368, 0.6493], ["Ga", 0.6735, 0.6773, 0.099], ["O", 0.7577, 0.8152, 0.0658], ["Ga", 0.5213, 0.2235, 0.6834], ["O", 0.1534, 0.3166, 0.6134], ["O", 0.0192, 0.1262, 0.6656], ["O", 0.4729, 0.1022, 0.5842], ["O", 0.7203, 0.8855, 0.7967], ["O", 0.1623, 0.1694, 0.187], ["Ga", 0.4273, 0.8337, 0.0445], ["Ga", 0.1032, 0.1768, 0.5333], ["Ga", 0.198, 0.9362, 0.4366], ["Ga", 0.7164, 0.5616, 0.847], ["O", 0.0519, 0.8493, 0.0461], ["Ga", 0.759, 0.89, 0.2207], ["O", 0.1056, 0.1068, 0.9441], ["O", 0.0176, 0.2915, 0.4381], ["Y", 0.6925, 0.1606, 0.4575], ["O", 0.9362, 0.2761, 0.1814], ["O", 0.7391, 0.071, 0.932], ["O", 0.784, 0.3337, 0.4374], ["Y", 0.9814, 0.1118, 0.2818], ["Ga", 0.1448, 0.4118, 0.4678], ["O", 0.9086, 0.3852, 0.6586], ["O", 0.2844, 0.4883, 0.5171], ["Ga", 0.048, 0.3853, 0.2135], ["O", 0.6737, 0.4072, 0.2192], ["O", 0.0998, 0.0642, 0.4192]]}, "structure_after_r2scan": {"lattice_angstrom": [[11.493, -0.238, 0.099], [-0.238, 11.367, -0.084], [0.099, -0.084, 11.336]], "sites_fractional": [["O", 0.6704, 0.2478, 0.6524], ["Ga", 0.4628, 0.5895, 0.9584], ["Ga", 0.8127, 0.3474, 0.2856], ["O", 0.6759, 0.8439, 0.3484], ["O", 0.8449, 0.6504, 0.7808], ["O", 0.1311, 0.3941, 0.0656], ["O", 0.754, 0.6476, 0.2462], ["Ga", 0.3879, 0.3642, 0.0407], ["O", 0.7713, 0.5763, 0.5421], ["O", 0.3305, 0.6162, 0.7053], ["O", 0.9546, 0.9283, 0.853], ["O", 0.4672, 0.7324, 0.4089], ["O", 0.6409, 0.7479, 0.5895], ["O", 0.5208, 0.2677, 0.4104], ["O", 0.3072, 0.2361, 0.9799], ["Ga", 0.5247, 0.0546, 0.1902], ["Y", 0.8393, 0.0296, 0.7367], ["O", 0.8755, 0.2128, 0.8055], ["O", 0.8956, 0.7853, 0.5299], ["Y", 0.2554, 0.4361, 0.7347], ["Ga", 0.9977, 0.9871, 0.0015], ["Ga", 0.1663, 0.5515, 0.0204], ["Ga", 0.874, 0.4603, 0.5293], ["Y", 0.5368, 0.7882, 0.7541], ["Ga", 0.7792, 0.3204, 0.749], ["O", 0.1693, 0.3931, 0.3026], ["Ga", 0.0117, 0.2741, 0.7257], ["Ga", 0.3968, 0.3797, 0.4942], ["Ga", 0.4195, 0.1211, 0.4179], ["O", 0.4995, 0.4905, 0.4098], ["O", 0.4161, 0.3519, 0.6554], ["O", 0.9246, 0.4746, 0.2661], ["O", 0.7094, 0.4116, 0.857], ["O", 0.5127, 0.1889, 0.8419], ["O", 0.1419, 0.5936, 0.8652], ["Ga", 0.5011, 0.8806, 0.3576], ["O", 0.3281, 0.0398, 0.7955], ["O", 0.5766, 0.6223, 0.839], ["O", 0.1962, 0.8983, 0.2563], ["Ga", 0.6809, 0.4096, 0.0379], ["O", 0.0203, 0.5357, 0.4901], ["Ga", 0.1224, 0.7728, 0.1745], ["O", 0.5393, 0.899, 0.9305], ["O", 0.7811, 0.1784, 0.2955], ["Ga", 0.5309, 0.3802, 0.2911], ["O", 0.5183, 0.6863, 0.0846], ["O", 0.0073, 0.7136, 0.2858], ["O", 0.3215, 0.9687, 0.0329], ["Ga", 0.9059, 0.6164, 0.1937], ["Ga", 0.3679, 0.9943, 0.6372], ["Ga", 0.258, 0.0243, 0.1725], ["Ga", 0.1459, 0.2539, 0.9754], ["O", 0.7266, 0.2567, 0.0286], ["O", 0.3784, 0.7319, 0.9172], ["O", 0.6801, 0.0303, 0.1426], ["Ga", 0.8021, 0.8959, 0.4519], ["O", 0.1215, 0.3245, 0.8351], ["Ga", 0.7972, 0.1569, 0.1286], ["Ga", 0.3858, 0.0965, 0.9357], ["O", 0.5282, 0.4405, 0.0153], ["O", 0.3633, 0.9554, 0.4348], ["Y", 0.9967, 0.7276, 0.8949], ["Y", 0.3243, 0.6831, 0.5251], ["O", 0.991, 0.6101, 0.0555], ["O", 0.3934, 0.3536, 0.2042], ["Ga", 0.257, 0.7095, 0.8142], ["Ga", 0.7859, 0.7108, 0.6422], ["O", 0.3741, 0.1158, 0.2512], ["O", 0.2188, 0.0278, 0.5929], ["O", 0.1619, 0.7708, 0.4788], ["O", 0.2988, 0.2403, 0.4362], ["O", 0.7746, 0.0204, 0.5493], ["Ga", 0.0169, 0.6985, 0.4485], ["O", 0.5598, 0.0452, 0.3583], ["Ga", 0.6983, 0.9013, 0.9385], ["O", 0.9038, 0.0404, 0.1159], ["Ga", 0.2674, 0.2619, 0.2731], ["O", 0.504, 0.1352, 0.0518], ["O", 0.3253, 0.4881, 0.9543], ["Y", 0.6348, 0.6438, 0.4194], ["O", 0.145, 0.8105, 0.7864], ["O", 0.8813, 0.9415, 0.3173], ["O", 0.4729, 0.8956, 0.1937], ["Y", 0.1396, 0.9992, 0.7741], ["O", 0.2227, 0.664, 0.1228], ["Ga", 0.6261, 0.1555, 0.9455], ["O", 0.7437, 0.5653, 0.0208], ["O", 0.3908, 0.8381, 0.6493], ["Ga", 0.6727, 0.6792, 0.1127], ["O", 0.7551, 0.8194, 0.0682], ["Ga", 0.5132, 0.2337, 0.6896], ["O", 0.1403, 0.3164, 0.6134], ["O", 0.021, 0.1134, 0.6668], ["O", 0.4757, 0.1097, 0.5834], ["O", 0.7256, 0.8547, 0.7802], ["O", 0.1626, 0.1574, 0.1909], ["Ga", 0.4323, 0.8363, 0.0425], ["Ga", 0.1186, 0.156, 0.533], ["Ga", 0.2009, 0.9253, 0.4287], ["Ga", 0.7239, 0.5712, 0.8555], ["O", 0.0533, 0.847, 0.0501], ["Ga", 0.7649, 0.9146, 0.2105], ["O", 0.1027, 0.1003, 0.9461], ["O", 0.0298, 0.257, 0.431], ["Y", 0.6852, 0.1714, 0.4679], ["O", 0.9314, 0.2727, 0.1727], ["O", 0.7369, 0.0545, 0.9046], ["O", 0.7854, 0.3528, 0.4449], ["Y", 0.9845, 0.1148, 0.2941], ["Ga", 0.1244, 0.4015, 0.4658], ["O", 0.9065, 0.3909, 0.6697], ["O", 0.2698, 0.4826, 0.5155], ["Ga", 0.0451, 0.3878, 0.2028], ["O", 0.6724, 0.3977, 0.2125], ["O", 0.0925, 0.0356, 0.4199]]}, "run_times": ["r²SCAN and HSE06 on the channel's crystal in our DFT code (8 atoms): 8 s on 16 vCPUs (Intel Xeon).", "melt, quench and vibrations of the glass with PET-MAD, 6 runs (115 atoms): 2,628 to 3,649 s each on 4 vCPUs (AMD EPYC).", "r²SCAN relaxation of the glass in our DFT code, 6 runs (115 atoms): 201 to 495 s each on 16 vCPUs (AMD EPYC).", "levels of the glass in our DFT code, once with HSE06 and twice with dielectric-dependent PBE0, 6 runs (115 atoms): 337 to 720 s each on 16 vCPUs (AMD EPYC, Intel Xeon).", "melt and quench of the insulator on the channel with PET-MAD, 10 runs (290 atoms): 922 to 2,037 s each on 16 vCPUs (AMD EPYC, Intel Xeon).", "r²SCAN relaxation of the stack in our DFT code, 10 runs (386 atoms): 173 to 498 s each on 16 vCPUs (AMD EPYC, Intel Xeon)."]}